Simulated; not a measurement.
{"formula": "MgSnO3", "space_group": "R-3", "property": "point defect", "of": {"defect": "Al on Sn's site"}, "method": {"name": "r²SCAN supercell at one k-point, searched from several starting structures in PBEsol, relaxed in VASP, given its energies by single points in our DFT code, corrected for its size, and set against HSE06's band edges", "program": "VASP 6.6.1 for the supercells' structures, with our DFT code for their energies, our DFT code for the band edges and the permittivity, and pydefect 0.10.1 for the correction", "known_error": "Twenty-four acceptors' levels were 0.26 eV from measured ones on average, and mostly too deep, and localised holes were up to 0.8 eV too deep; formation energies were 0.5 eV off for Schottky and Frenkel pairs, nearly all in halides, and a like calculation of neutral oxygen vacancies was 0.8 eV off. All those tests but the oxygen vacancies' had VASP's energies for the supercells, and not our DFT code's. The cells weren't relaxed again in our DFT code, which would usually change the energies only slightly. A capture's relaxation and emission peak are more sensitive to that."}, "notes": ["Charges from +3 to −1 were calculated, in a supercell of 80 atoms whose images lie 10.5 Å apart. There, at one mean-value k-point, away from Γ, VASP relaxed 17 defect structures with PBEsol, and then, with r²SCAN, the best at each charge that the defect held. A relaxation stops, often at its first step in the second functional, once it is predicted to gain under 4 meV more in the first or 8 meV in the second, and that gain is counted. One that runs out of steps may have up to 50 meV left. The size correction (after Kumagai and Oba) uses a static permittivity of 9.7 to 10.4 by axis.", "Each charge's spin was chosen at a k-point that splits degenerate levels, and in PBEsol unless another came close there, so a higher one may be the true one. Only the nearest neighbours are listed, so longer bonds may be left out. HSE06 often makes so wide a gap too narrow, by a few tenths of an eV or, in the widest, by over 2 eV, so levels may lie further from one edge or both than is given, and one just inside the true gap may be missed. The edges' error also passes into the formation energies of charged states, and of those with a shallow or localised carrier.", "The remaining notes are on the crystal's structure and ground state.", "The gap in r²SCAN is typically 20 to 30% too narrow, by our tests."], "caution": "Some of these results are doubtful; see the notes after them.", "values": {"host_band_gap_eV": 4.51, "stable_charges": [1, 0, -1], "further_charges_may_be_stable": true, "transition_levels": [{"charges": "+1/0", "above_valence_band_eV": null, "below_conduction_band_eV": null}, {"charges": "0/-1", "above_valence_band_eV": 1.81, "below_conduction_band_eV": 2.7, "kind": "hole localised at the defect"}], "formation_energy_with_fermi_level_at_valence_band_top_eV": {"+1": null, "0": 1.92, "-1": 3.73}, "formation_energy_with_fermi_level_in_mid_gap_eV": 1.47, "growth_for_these_energies": {"favours_the_defect": "most", "chemical_potentials_from_elements_at_0_K_eV": {"Al": -6.75, "Sn": -3.41}, "in_equilibrium_with": ["the phases into which the crystal would decompose, in its place", "O₂ gas at 1000 K and 1 bar", "solid SnO₂ from the Materials Project", "solid Mg₂SnO₄ from Alexandria", "solid MgAl₂O₄ from the Materials Project"]}, "unpaired_electrons": {"+1": 2, "0": 1, "-1": 0}, "capture_of_a_carrier": {"charge_before": 0, "captures": "electron", "zero_phonon_line_eV": 2.7, "relaxation_energy_eV": 1.38, "mean_phonon_energy_meV": 58, "huang_rhys_factor": 23.9, "classical_barrier_to_nonradiative_capture_eV": 0.31, "emission_peak_if_radiative_eV": 1.32, "emission_width_at_300_K_eV": 0.74}}, "structure": {"cell": {"a": 5.265, "c": 14.102}, "sites": [["Mg", "6c", 0, 0, 0.1435], ["Sn", "6c", 0, 0, 0.3523], ["O", "18f", 0.0056, 0.3031, 0.2512]], "relaxed_in": "r²SCAN", "starting_structure": "a calculated one from the Materials Project"}, "ground_state": {"method": "r²SCAN", "program": "our DFT code", "energy_above_hull_meV_per_atom": 9, "magnetic_order": "none"}, "notes_on_the_results": {"notes": ["Aligned by the mean electrostatic potential, HSE06's valence-band top lies 0.79 eV below r²SCAN's, and its conduction-band bottom 0.18 eV above r²SCAN's, whose gap is 3.54 eV with the supercell's settings. These values leave out spin–orbit coupling, which hardly changes the ground state's gap. Unless it is said below, a deep level stays put while those edges move, so its depth changes by that edge's shift.", "The formation energies and levels are from single points in our DFT code with r²SCAN, at the same k-point, on the structures that VASP relaxed: the perfect cell's and the defect's at charges of +3, +2, +1, 0 and −1, and also as the trapped hole distorts it. The elements' energies are our DFT code's too, as the chemical potentials are. The structures, the spins, the orbitals that decide which states count and the relaxation that follows a capture are VASP's. So are r²SCAN's own gap and band edges above, and the energy by which the perfect crystal traps a carrier, which therefore compares only roughly with the energies here.", "At the level (0/−1) the hole is localised on a single O (one with 1 Al, 2 Mg and 1 Sn neighbours). Its energy is taken from the orbital that it empties, in the distorted cell with that orbital filled, since r²SCAN would spread it out, and moves with the valence-band top from r²SCAN to HSE06.", "At a charge of −1, it has 6 O at 1.91 to 2.03 Å, where Sn had 6 O at 2.03 to 2.13 Å. At a charge of +1, with two unpaired electrons and 76% of the atoms' spin on three O, it has 6 O at 1.85 to 2.03 Å, where Sn had 6 O at 2.03 to 2.13 Å. At a charge of +2, with three unpaired electrons and 62% of the atoms' spin on three O, it has 6 O at 1.87 to 1.92 Å, where Sn had 6 O at 2.03 to 2.13 Å, and lies 0.3 Å off the site. At a charge of 0 the defect has the localised hole. 67% of its orbital is on one O, with 22% on another O nearby. The first O's bond to Al, of 1.91 Å, hardly changes, its 2 bonds to Mg, of 2.05 to 2.23 Å, lengthen by between 0.07 and 0.44 Å, and its bond to Sn, of 2.09 Å, lengthens by 0.11 Å. The O moves 0.29 Å relative to those neighbours.", "These energies put the crystal 9 meV per atom above its competing phases of other formulas, which is within the functional's error, so it is taken as level with them, which narrows the chemical potentials' range or fixes them.", "At a charge of 0 the defect can capture an electron from the conduction-band bottom, which frees 2.70 eV. The atoms then move, by 2.3 amu^½ Å in mass-weighted distance, and give 1.38 eV to phonons, so the emission peaks at 1.32 eV. Of that relaxation, 0.39 eV is the correction for the cell's size, mostly for the ions' polarisation beyond it. The motion and its forces are only those within the cell. By the forces that set off that motion, the phonons' mean energy is 58 meV, and so the Huang–Rhys factor is 24. That makes the band 0.67 eV wide at half its height in the cold, and 0.74 eV at 300 K. The two states' parabolas cross 0.31 eV up, which is the classical barrier to capture without light. Any error in HSE06's gap passes into these energies. Stiff modes rule the phonons' mean energy, so the Huang–Rhys factor is a lower bound. In our tests in GaN, this method's emission peaks were 0.15 to 0.9 eV too low.", "At a charge of +2 the last hole lies on the host, is repelled by the defect, and is bound by less than the valence-band top moves from r²SCAN to HSE06, so that charge isn't counted. At a charge of +1 the second hole comes out 1.31 eV less deep than the first, but from plain r²SCAN, which tends to spread such carriers. So that charge may well lie lower, and its energy and levels aren't settled. By this method a hole also traps itself in the perfect crystal, by 0.67 eV, so no more than the rest of its depth binds it to the defect. Whether a charge more positive than +1 is stable isn't known, since that turns on an energy that this method can't give.", "These numbers aren't settled, and are only for information. With the Fermi level at the valence-band top, the formation energy came out at 0.93 eV at a charge of +2 and 1.42 eV at +1. Counted from the valence-band top, the runs put the level (+2/+1) at 0.49 eV and the level (+1/0) at 0.50 eV.", "O₂ is taken as no richer than at 1000 K and 1 bar, and all else is at 0 K. With the Fermi level less than 0.78 eV below the conduction-band bottom its energy is below zero, so it would form until it had pushed the Fermi level back."]}, "run_times": {"this_property": ["Our DFT code, r²SCAN single point, 8 runs: from 7 s (10 atoms, 98 k-points) to 2.4 min (80 atoms, 1 k-point, spin-polarised) on 4 vCPUs (Intel Xeon), summing to 8.4 min.", "Our DFT code, HSE06 single point with band energies (10 atoms, 4×4×4 k-mesh, bands at 2 k-points): 11 s on 16 vCPUs (AMD EPYC).", "Our DFT code, r²SCAN single point with band energies, 2 runs (10 atoms, 196 k-points): 7 s (bands at 4 k-points) and 11 s (bands at 18 k-points) on 4 vCPUs (Intel Xeon).", "Our DFT code, r²SCAN DFPT Γ-point phonons, permittivity and Born charges with their ground state (10 atoms, 98 k-points, further k-points of its own for the field's response): 9 s on 16 vCPUs (AMD EPYC).", "pydefect, finite-size charge corrections, 28 runs: 1 to 3 s each on 4 vCPUs, summing to 68 s.", "Its runs, timed or not, include those on the perfect crystal, and any on an element, but not those behind its hull of competing phases."]}}